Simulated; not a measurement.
{"formula": "C26H18N8O6", "space_group": "P-1", "property": "Bader charges", "method": {"name": "r²SCAN+rVV10, with Bader's analysis of the density", "program": "our DFT code", "known_error": "In our tests on over 100 crystals, our DFT code's and VASP's mean charges of an element differed by 0.01 e in the median, and by about 0.3 e at most, in perchlorates, where our DFT code's match a calculation with all the electrons."}, "notes": ["Sites are numbered by element in the order of the structure's list, and are given only where an element's atoms differ by 0.05 e or more.", "A Bader charge is not an oxidation state: in a salt it's usually smaller, and in an alloy it also counts how the atoms share the space.", "Our own script averages the atoms' charges, and gives any maximum of the density on a bond between two like atoms of a non-metal or metalloid to those atoms."], "caution": "The crystal's structure or ground state is in some doubt; see the notes after the results.", "values": {"mean_charges_e": {"C": 0.42, "H": 0.25, "O": -1.04, "N": -1.13}, "charges_of_unlike_sites_e": {"C1": -0.01, "C2": -0.02, "C3": 1.04, "C4": -0.02, "C5": 0.56, "C6": 1.02, "C7": 0.56, "C8": -0.04, "C9": 0.58, "C10": -0.02, "C11": 1.21, "C12": 0.58, "C13": 0.0, "H1": 0.13, "H2": 0.1, "H3": 0.09, "H4": 0.48, "H5": 0.48, "H6": 0.1, "H7": 0.09, "H8": 0.11, "H9": 0.63, "O1": -1.16, "O2": -1.16, "O3": -0.79, "N1": -1.29, "N2": -1.3, "N3": -1.27, "N4": -0.66}, "mean_basin_volumes_Å3": {"C": 8.8, "H": 5.0, "O": 16.7, "N": 15.1}}, "structure": {"cell": {"a": 6.777, "b": 8.982, "c": 9.957, "alpha": 77.45, "beta": 81.47, "gamma": 68.58}, "sites": [["C", "2i", 0.0396, 0.2197, 0.1909], ["C", "2i", -0.0037, 0.7137, 0.9459], ["C", "2i", 0.0638, 0.2588, 0.8066], ["C", "2i", 0.0998, 0.1907, 0.953], ["C", "2i", 0.1723, 0.0585, 0.2217], ["C", "2i", 0.1777, 0.1488, 0.6997], ["C", "2i", 0.2295, 0.029, -0.0059], ["C", "2i", 0.3108, 0.9806, 0.7507], ["C", "2i", 0.3313, 0.9211, 0.8925], ["C", "2i", 0.416, 0.8744, 0.6585], ["C", "2i", 0.4368, 0.4678, 0.5582], ["C", "2i", 0.4637, 0.3333, 0.1475], ["C", "2i", 0.4649, 0.2839, 0.2903], ["H", "2i", 0.034, 0.7105, 0.7276], ["H", "2i", 0.0989, 0.5891, 0.9759], ["H", "2i", 0.206, 0.0005, 0.3276], ["H", "2i", 0.1336, 0.4794, 0.6253], ["H", "2i", 0.1571, 0.6201, 0.4824], ["H", "2i", 0.3795, 0.4592, 0.1051], ["H", "2i", 0.4025, 0.9176, 0.5487], ["H", "2i", 0.3734, 0.3694, 0.3569], ["H", "2i", 0.5272, 0.2192, 0.8186], ["O", "2i", 0.0543, 0.6031, 0.2316], ["O", "2i", 0.1485, 0.2009, 0.5778], ["O", "2i", 0.4192, 0.305, 0.7593], ["N", "2i", 0.2233, 0.5416, 0.5666], ["N", "2i", 0.2649, 0.9653, 0.1267], ["N", "2i", 0.4393, 0.766, 0.9423], ["N", "2i", 0.4521, 0.6525, 0.3543]], "relaxed_in": "r²SCAN+rVV10", "starting_structure": "a measured one from the Crystallography Open Database"}, "ground_state": {"method": "r²SCAN+rVV10", "program": "our DFT code", "energy_above_hull_meV_per_atom": 308, "magnetic_order": "none"}, "notes_on_the_results": {"notes": ["The remaining notes are on the crystal's structure and ground state.", "Its volume ends 6% smaller than in the measured structure from which it began. The calculation leaves out thermal and zero-point expansion.", "In our tests on crystals of molecules, so narrow a gap in r²SCAN+rVV10 was typically 25 to 40% narrower than HSE06's, which may itself be too narrow."]}, "run_times": {"this_property": ["Our DFT code, r²SCAN+rVV10 single point with Bader charges (58 atoms, 80 k-points): 64 s on 16 vCPUs (Intel Xeon)."]}}